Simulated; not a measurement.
{"formula": "Na2MnI2Br2", "space_group": "Cmmm", "property": "orbital make-up of the electronic states", "method": {"name": "r²SCAN+U+rVV10 (U = 1.7 eV on Mn), with Löwdin's projections of the states", "program": "our DFT code", "known_error": "In our tests on eleven compounds of Cr to Ni, VASP's U, which acts on other orbitals than our DFT code's, gave the d states 1 to 9 points more of the valence edge, in one made the lowest empty state another band's, and moved the d states' centre up by up to 0.4 eV and the anion's p down by up to 0.6 in the five where those were compared, while another choice of orbitals often changes a share by 10 to 60% of itself."}, "notes": ["Our DFT code projects the states on free atoms' orbitals, made orthogonal by Löwdin's method, and our own script averages over energy, so counts and shares are approximate.", "A shell's centre is the mean energy of the middle 80% of its filled states, over all its element's atoms, and its marks are the means around their 10% and 90% points. Its count includes its share of the bonds, so a formally empty shell has one too.", "Energies are from the valence-band top, and states are counted down to −12 eV, or −17 for I 5p and Br 4p. A shell may have gaps between its marks, so its centre is a mean and needn't be a level. Weight in a distant band can pull a mark far out, and the centre too.", "The U lowers the filled states of the shell that it acts on and raises the empty ones, so these figures depend on its size.", "The shares of the highest filled and the lowest empty state are means over any states that are degenerate with them. Those within 0.3 eV can differ, since a flatter band nearby can outweigh that state.", "The rest of the states lies in shells that aren't named, such as most elements' outer s, or in no orbital, as between the atoms. Most metals' empty p shells aren't projected on, so their neighbours' counts and shares take in part of that weight.", "These states are calculated without spin–orbit coupling, which would split Br 4p and I 5p.", "The remaining notes are on the crystal's structure and ground state.", "In our tests on five chlorides and bromides, the gap in r²SCAN with a U was up to 1.5 eV too narrow.", "r²SCAN+U+rVV10 can choose the wrong magnetic order, or give one to a crystal that really has none."], "structure": {"cell": {"a": 8.259, "b": 12.515, "c": 4.134}, "sites": [["Na", "4e", 0.25, 0.25, 0], ["Mn", "2c", 0.5, 0, 0.5], ["I", "4g", 0.2504, 0, 0], ["Br", "4j", 0, 0.2801, 0.5]], "relaxed_in": "r²SCAN+U+rVV10 (U = 1.7 eV on Mn)", "starting_structure": "a calculated one, made by putting other elements into a structure from the Materials Project or the Crystallography Open Database and relaxing it with the learned potential PET-OMat"}, "values": {"filled_shells": {"Mn 3d": {"electrons_per_atom": 5.2, "centre_eV": -3.83, "lower_mark_eV": -4.3, "upper_mark_eV": -1.8}, "I 5p": {"electrons_per_atom": 5.6, "centre_eV": -1.79, "lower_mark_eV": -3.5, "upper_mark_eV": -0.7}, "Br 4p": {"electrons_per_atom": 5.7, "centre_eV": -2.41, "lower_mark_eV": -3.5, "upper_mark_eV": -1.3}}, "shares_within_0.3_eV_of_the_valence_band_top_percent": {"I 5p": 86, "Mn 3d": 13, "Br 4p": 1, "the rest": 1}, "shares_within_0.3_eV_of_the_conduction_band_bottom_percent": {"Mn 3d": 85, "I 5p": 2, "the rest": 13}, "shares_of_the_highest_filled_state_percent": {"I 5p": 88, "Mn 3d": 12}, "shares_of_the_lowest_empty_state_percent": {"Mn 3d": 85, "the rest": 15}}, "ground_state": {"method": "r²SCAN+U+rVV10", "program": "our DFT code", "energy_above_hull_meV_per_atom": 14, "magnetic_order": "antiferromagnetic"}, "run_times": {"this_property": ["Our DFT code, r²SCAN+U+rVV10 single point with density of states (14 atoms, 72 k-points, 448-point k-mesh for the density of states, spin-polarised): 1.7 min on 16 vCPUs (Intel Xeon)."]}}